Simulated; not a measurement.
{"formula": "Y3Os4Ge13", "space_group": "Pm-3n", "property": "Mössbauer parameters", "of": {"nucleus": "189Os"}, "method": {"name": "r²SCAN", "program": "dft", "known_error": "These runs use's own PAW data, which differ from the ground state's."}, "notes": ["The parameters are for atoms at rest. Velocities are for the γ ray of 36.2 keV. The coupling is eQVzz, for the ground level's tabulated quadrupole moment Q of +860 mb (Stone, IAEA, INDC(NDS)-0833, 2021).", "The isomer shift is against a source of ¹⁸⁹Ir, from the density at the nucleus by a straight line that is fitted to the measured shifts of 5 sites. So few sites, none of them in an alloy, make the known error itself unsure, and three of them are complex ions, which we calculated in salts of our own choice. We haven't compared this nucleus's calculated couplings with measured ones.", "Spin–orbit coupling is left out, which can move the gradients at and beside Os. In our tests it moved some heavy elements' by next to nothing, and Bi's in Bi₂Se₃ by over half."], "values": {"sites": {"Os": {"isomer_shift_mm_per_s": 0.32, "quadrupole_coupling_mm_per_s": 2.83, "Vzz_1e21_V_per_m2": 3.97, "asymmetry": 0, "Vzz_axis": "along ⟨111⟩"}}}, "structure": {"cell": {"a": 9.03}, "sites": [["Y", "6c", 0.25, 0, 0.5], ["Os", "8e", 0.25, 0.25, 0.25], ["Ge", "2a", 0, 0, 0], ["Ge", "24k", 0, 0.1439, 0.2944]], "relaxed_in": "r²SCAN", "starting_structure": "a calculated one from the Materials Project"}, "ground_state": {"method": "r²SCAN", "program": "dft", "energy_above_hull_meV_per_atom": 37, "magnetic_order": "none"}, "notes_on_the_results": {"notes": ["By Löwdin's projections in the DFT code, Os's d orbitals hold 7.23 electrons, and dxy + dx²−y² − (dxz + dyz)/2 − dz² is +0.17, with z along the axis of Vzz. These counts move charge from anions to cations, so they compare only between sites with like neighbours, and to about 0.03 electron. A positive imbalance makes Vzz more positive, but uneven p orbitals, which aren't counted, often outweigh it."]}, "run_times": {"this_property": ["r²SCAN single point with electric field gradients (40 atoms, 128 k-points): 2.4 min on 4 vCPUs (Intel Xeon).", "r²SCAN single point with electric field gradients on a coarser k-mesh as a check (40 atoms, 5×5×5 k-mesh): 2.1 min on 4 vCPUs (Intel Xeon).", "r²SCAN single point (40 atoms, 128 k-points): 73 s on 16 vCPUs (Intel Xeon).", "Together these used 37 vCPU-minutes."]}}